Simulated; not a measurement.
{"formula": "CaAu(SeO3)2", "space_group": "C2/c", "property": "effective masses", "method": {"name": "r²SCAN without spin–orbit coupling or phonons, as the bare bands' conductivity masses, averaged over each edge's carriers at 300 K", "program": "The DFT code and BoltzTraP2 26.3.1"}, "notes": ["A carrier's mass is the harmonic mean over directions.", "The distance to the next band is the least at one k-point, among the states within 0.1 eV of the edge.", "The masses are averaged over magnetic domains.", "Spin–orbit coupling on its heavy atoms can change the masses markedly.", "The moments are held in their order, which a real crystal may have lost at 300 K. Another order, even of nearly the same energy, can halve or double a heavy mass.", "Values are capped at 50 mₑ. A heavier mass is only rough, and the interpolation's noise can make it far too light.", "The remaining notes are on the crystal's structure and ground state.", "r²SCAN can choose the wrong magnetic order, or give one to a crystal that really has none."], "caution": "Some of these results are doubtful; see the notes after them.", "structure": {"cell": {"a": 7.769, "b": 5.279, "c": 14.976, "beta": 92.55}, "sites": [["Ca", "4e", 0, 0.0724, 0.25], ["Au", "4a", 0, 0, 0], ["Se", "8f", 0.1341, 0.5024, 0.1084], ["O", "8f", -0.0315, 0.2101, 0.878], ["O", "8f", 0.0419, 0.2988, 0.4023], ["O", "8f", 0.2008, 0.4332, 0.2127]], "relaxed_in": "r²SCAN", "starting_structure": "a calculated one from the Open Quantum Materials Database"}, "values": {"electron_mass_mₑ": 13, "electron_masses_by_direction_mₑ": {"along b": 4.7, "at 15° from the normal to the bc plane": "over 50", "at 15° from c": "over 50"}, "electron_density_of_states_mass_mₑ": 14, "effective_density_of_conduction_states_at_300_K_per_cm3": 1.3e+21, "distance_to_the_next_conduction_band_of_its_spin_eV": 0.0, "hole_mass_mₑ": "over 50", "hole_masses_by_direction_mₑ": {"along b": 44, "normal to the bc plane": "over 50", "along c": "over 50"}, "hole_density_of_states_mass_mₑ": 19, "effective_density_of_valence_states_at_300_K_per_cm3": 2.1e+21, "distance_to_the_next_valence_band_of_its_spin_eV": 0.0}, "ground_state": {"method": "r²SCAN", "program": "dft", "energy_above_hull_meV_per_atom": 88, "magnetic_order": "antiferromagnetic"}, "notes_on_the_results": {"notes": ["Electrons: 4.70 mₑ along b, 130 at 15° from the normal to the bc plane and 300 at 15° from c, with a harmonic mean of 13.4. Their density-of-states mass, with all bands and valleys, is 13.7 mₑ. At the edge's own wavevector, the next band of its spin lies 0.02 eV higher. Among the states within 0.1 eV of the edge, that vertical distance falls to zero.", "Holes: 43.8 mₑ along b, 110 normal to the bc plane and 870 along c, with a harmonic mean of 90. Their density-of-states mass, with all bands and valleys, is 19.0 mₑ. At the edge's own wavevector, the next band of its spin lies 0.02 eV lower. Among the states within 0.1 eV of the edge, that vertical distance falls to zero.", "The gap of these bands, 1.07 eV, is well under HSE06's, 2.33, so their edges may be other states than the real ones, or have other shapes.", "The magnetic cell is twice as large as the crystal's primitive cell. That folds the bands, so the next band can be the same one, brought from another wavevector.", "The remaining notes are on the crystal's structure and ground state.", "Without a U, the gap in r²SCAN of a compound with moments on an open d shell can be several times too narrow."], "on_the_method": {"known_error": "We have no test on magnets or on bands as narrow as its electrons' and holes', whose masses depend strongly on the functional, and whose real carriers often hop as small polarons."}}, "run_times": {"this_property": ["r²SCAN single point with band energies, 4 runs (40 atoms, 64 k-points, spin-polarised): from 2.3 min (bands at 225 k-points) to 13 min (bands at 320 k-points) on 16 vCPUs, summing to 22 min.", "BoltzTraP2, band interpolation and Boltzmann transport (40 atoms, 8 bands, 235 irreducible k-points): 2 s on 4 vCPUs (Intel Xeon).", "Together these used 5.8 vCPU-hours."]}}